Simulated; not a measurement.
{"material": "monolayer SnSe on AuAl₂(111)", "family": "contacts to monolayer semiconductors", "design": {"channel": "SnSe", "contact": "AuAl2", "face": null}, "system": "monolayer SnSe on AuAl₂(111)", "channel": "SnSe", "contact": "AuAl₂", "contact_structure": "fluorite", "contact_face": "(111)", "method": "One unstrained sheet on a slab of the contact, relaxed in r²SCAN+rVV10 by our DFT code, with 0.1 eV of Gaussian smearing, from a structure that the learned potential PET-MAD had chosen and relaxed. The free sheet's HSE06 band edges, with spin–orbit shifts from r²SCAN in VASP, are placed by the electrostatic potential at the sheet's innermost atoms. The values are the cells' weighted mean.", "check_against_measurements": {"summary": "Against published spectra of 18 monolayers on clean conductors (such as those of Bruix et al.), hole barriers were 0.20 eV off (root mean square, and 0.64 at worst), and the change from one channel to another 0.13 eV off, while three monolayer transistors' electron barriers (Xing et al. and Liu et al.) were 0.16 to 0.63 eV under the calculated ones. The change from one contact to another is much less sure: in those spectra it was 0.23 eV off, no better than predicting no change (0.20), and in devices, mostly of thicker flakes that were calculated as one sheet, it was 0.34 eV off against 0.42, a gain that rests on one laboratory's series, with only 5 of 14 large calculated changes measured at half their size or more. One more measured contact gave no result, as its relaxation didn't settle. A later comparison, with one spectrum each of MoSSe, WSSe, PtTe₂, phosphorene, arsenene and PbI₂ (such as that of Sakano et al.), was worse: their hole barriers were 0.38 eV off (0.73 for phosphorene), and a change of channel 0.41 eV, against 0.73 for predicting none. Beyond those, only the dichalcogenides of Mo and W, PtSe₂, InSe and GaSe were compared. The other properties, the metallic compounds and most of the other contacts weren't.", "properties": {"electron barrier": {"bar": "missed, with an error of 0.23 eV in a change of contact in spectra, against 0.20 for predicting no change, though it met the bar in devices and, over all the spectra, for a change of channel", "least_change_taken_as_resolved": "0.45 eV"}, "hole barrier": {"bar": "missed, with an error of 0.23 eV in a change of contact in spectra, against 0.20 for predicting no change, though it met the bar in devices and, over all the spectra, for a change of channel", "least_change_taken_as_resolved": "0.45 eV"}}, "failed": {"a barrier's change between two contacts, against spectra": "an error in a change of 0.23 eV, against a bar of 0.40 and 0.20 for predicting no change, though it beat that against devices"}}, "limits": "This is an ideal, clean and static contact to an undoped sheet, unlike a metal that is evaporated straight onto one. The free sheet's edges are moved rigidly, which leaves out the contact's screening of the gap and the mixing of their states. Barriers read from transistors can be far lower. Only pure Fe, Co and Ni have spin, and no charge density wave is looked for, though a contact's free top layer can relax into one. The sheet can shift one thin slab's work function by up to about 0.3 eV.", "caution": "Some of these results are doubtful; see the notes after them.", "definitions": "The electron barrier is the sheet's conduction edge less the Fermi level, and the hole barrier the Fermi level less its valence edge. The spacing is between the two facing planes of atoms. The work of separation parts the two without letting either relax.", "free_sheet": {"structure": "puckered", "lattice_A": [4.163, 4.5], "ionisation_energy_eV": 4.752, "electron_affinity_eV": 3.206}, "values": {"electron_barrier_eV": 0.722, "hole_barrier_eV": 0.823, "work_function_of_slab_underside_eV": 4.462, "vacuum_level_change_on_adding_sheet_eV": -0.322, "rigid_work_of_separation_J_per_m2": 1.17, "spacing_between_outer_planes_A": 2.437}, "cells": [{"contact_thickness": "9 planes", "contact_strains": [0.0214, -0.0181], "area_A2": 93.68, "weight": 0.5, "values": {"electron_barrier_eV": 0.753, "hole_barrier_eV": 0.792, "work_function_of_slab_underside_eV": 4.44, "vacuum_level_change_on_adding_sheet_eV": -0.306, "rigid_work_of_separation_J_per_m2": 1.402, "spacing_between_outer_planes_A": 2.344}, "largest_force_eV_per_A": 0.046, "structure_from_learned_potential": {"cell_A": [[4.163, 0.0, 0.0], [0.0, 22.501, 0.0], [0.0, 0.0, 28.136]], "symbols": ["Sn", "Sn", "Se", "Se", "Sn", "Sn", "Se", "Se", "Sn", "Sn", "Se", "Se", "Sn", "Sn", "Se", "Se", "Sn", "Sn", "Se", "Se", "Al", "Al", "Al", "Al", "Al", "Al", "Au", "Au", "Au", "Au", "Au", "Au", "Al", "Al", "Al", "Al", "Al", "Al", "Al", "Al", "Al", "Al", "Al", "Al", "Au", "Au", "Au", "Au", "Au", "Au", "Al", "Al", "Al", "Al", "Al", "Al", "Al", "Al", "Al", "Al", "Al", "Al", "Au", "Au", "Au", "Au", "Au", "Au", "Al", "Al", "Al", "Al", "Al", "Al"], "positions_A": [[4.164, 22.108, 17.845], [6.242, 24.891, 20.484], [4.167, 22.885, 20.333], [6.245, 25.137, 17.698], [4.162, 27.204, 17.686], [6.248, 28.962, 21.136], [4.168, 27.14, 20.905], [6.247, 29.378, 18.393], [4.162, 31.217, 17.909], [6.246, 33.551, 20.817], [4.166, 31.721, 20.63], [6.242, 34.026, 17.945], [4.155, 35.942, 17.796], [6.247, 37.878, 21.134], [4.168, 36.075, 20.636], [6.249, 38.292, 18.466], [4.167, 40.093, 17.911], [6.25, 42.534, 20.851], [4.17, 40.709, 20.626], [6.249, 42.791, 18.082], [2.084, 18.738, 15.369], [0.002, 14.938, 15.261], [2.085, 11.187, 15.364], [0.003, 7.482, 15.215], [2.084, 3.617, 15.315], [0.003, -0.048, 15.144], [2.084, 16.249, 14.658], [0.004, 12.463, 14.574], [2.085, 8.736, 14.574], [0.003, 4.962, 14.723], [2.085, 1.197, 14.499], [0.003, 19.963, 14.572], [0.001, 17.504, 13.729], [2.084, 13.761, 13.733], [0.003, 10.014, 13.73], [2.083, 6.222, 13.739], [0.003, 2.524, 13.726], [2.084, 21.206, 13.714], [0.0, 20.001, 11.978], [2.082, 16.251, 11.978], [0.0, 12.501, 11.978], [2.082, 8.75, 11.978], [0.0, 5.0, 11.978], [2.082, 1.25, 11.978], [0.0, 17.501, 11.122], [2.082, 13.751, 11.122], [0.0, 10.001, 11.122], [2.082, 6.25, 11.122], [0.0, 2.5, 11.122], [2.082, 21.251, 11.122], [2.082, 18.751, 10.222], [0.0, 15.001, 10.222], [2.082, 11.251, 10.222], [0.0, 7.5, 10.222], [2.082, 3.75, 10.222], [0.0, 0.0, 10.222], [2.082, 21.251, 8.527], [4.163, 17.501, 8.527], [2.082, 13.751, 8.527], [4.163, 10.001, 8.527], [2.082, 6.25, 8.527], [4.163, 2.5, 8.527], [2.082, 18.751, 7.595], [0.0, 15.001, 7.595], [2.082, 11.251, 7.595], [0.0, 7.5, 7.595], [2.082, 3.75, 7.595], [0.0, 0.0, 7.595], [0.0, 20.001, 7.0], [2.082, 16.251, 7.0], [0.0, 12.501, 7.0], [2.082, 8.75, 7.0], [0.0, 5.0, 7.0], [2.082, 1.25, 7.0]]}, "structure_after_dft": {"cell_A": [[4.163, 0.0, 0.0], [0.0, 22.501, 0.0], [0.0, 0.0, 28.136]], "symbols": ["Sn", "Sn", "Se", "Se", "Sn", "Sn", "Se", "Se", "Sn", "Sn", "Se", "Se", "Sn", "Sn", "Se", "Se", "Sn", "Sn", "Se", "Se", "Al", "Al", "Al", "Al", "Al", "Al", "Au", "Au", "Au", "Au", "Au", "Au", "Al", "Al", "Al", "Al", "Al", "Al", "Al", "Al", "Al", "Al", "Al", "Al", "Au", "Au", "Au", "Au", "Au", "Au", "Al", "Al", "Al", "Al", "Al", "Al", "Al", "Al", "Al", "Al", "Al", "Al", "Au", "Au", "Au", "Au", "Au", "Au", "Al", "Al", "Al", "Al", "Al", "Al"], "positions_A": [[4.164, 21.881, 17.798], [6.244, 24.534, 20.465], [4.163, 22.576, 20.278], [6.244, 24.976, 17.69], [4.162, 27.035, 17.795], [6.244, 28.727, 21.004], [4.162, 26.846, 20.692], [6.244, 29.091, 18.333], [4.162, 31.081, 17.845], [6.244, 33.202, 20.732], [4.163, 31.297, 20.521], [6.246, 33.163, 17.842], [4.165, 35.705, 17.867], [6.247, 37.367, 21.07], [4.165, 35.5, 20.889], [6.248, 37.5, 18.376], [4.167, 39.597, 17.014], [6.246, 41.713, 20.606], [4.165, 40.018, 20.09], [6.246, 42.594, 17.918], [2.08, 18.744, 15.559], [-0.0, 14.902, 15.259], [2.081, 11.132, 15.363], [-0.0, 7.46, 15.231], [2.081, 3.566, 15.362], [-0.0, -0.086, 15.144], [2.081, 16.249, 14.552], [-0.0, 12.453, 14.61], [2.081, 8.692, 14.488], [-0.0, 4.924, 14.706], [2.081, 1.158, 14.462], [-0.001, 19.895, 14.542], [-0.001, 17.505, 13.715], [2.081, 13.735, 13.763], [-0.0, 10.012, 13.781], [2.081, 6.179, 13.807], [-0.0, 2.509, 13.77], [2.081, 21.142, 13.778], [0.0, 20.001, 11.957], [2.082, 16.251, 11.957], [0.0, 12.501, 11.957], [2.082, 8.75, 11.957], [0.0, 5.0, 11.957], [2.082, 1.25, 11.957], [0.0, 17.501, 11.17], [2.082, 13.751, 11.17], [0.0, 10.001, 11.17], [2.082, 6.25, 11.17], [0.0, 2.5, 11.17], [2.082, 21.251, 11.17], [2.082, 18.751, 10.275], [0.0, 15.001, 10.275], [2.082, 11.251, 10.275], [0.0, 7.5, 10.275], [2.082, 3.75, 10.275], [0.0, 0.0, 10.275], [2.082, 21.251, 8.535], [4.163, 17.501, 8.535], [2.082, 13.751, 8.535], [4.163, 10.001, 8.535], [2.082, 6.25, 8.535], [4.163, 2.5, 8.535], [2.082, 18.751, 7.698], [0.0, 15.001, 7.698], [2.082, 11.251, 7.698], [0.0, 7.5, 7.698], [2.082, 3.75, 7.698], [0.0, 0.0, 7.698], [0.0, 20.001, 6.988], [2.082, 16.251, 6.988], [0.0, 12.501, 6.988], [2.082, 8.75, 6.988], [0.0, 5.0, 6.988], [2.082, 1.25, 6.988]]}}, {"contact_thickness": "12 planes", "contact_strains": [0.0214, -0.0181], "area_A2": 93.68, "weight": 0.5, "values": {"electron_barrier_eV": 0.691, "hole_barrier_eV": 0.854, "work_function_of_slab_underside_eV": 4.483, "vacuum_level_change_on_adding_sheet_eV": -0.339, "rigid_work_of_separation_J_per_m2": 0.939, "spacing_between_outer_planes_A": 2.529}, "largest_force_eV_per_A": 0.037, "structure_from_learned_potential": {"cell_A": [[4.163, 0.0, 0.0], [0.0, 22.501, 0.0], [0.0, 0.0, 31.625]], "symbols": ["Sn", "Sn", "Se", "Se", "Sn", "Sn", "Se", "Se", "Sn", "Sn", "Se", "Se", "Sn", "Sn", "Se", "Se", "Sn", "Sn", "Se", "Se", "Al", "Al", "Al", "Al", "Al", "Al", "Au", "Au", "Au", "Au", "Au", "Au", "Al", "Al", "Al", "Al", "Al", "Al", "Al", "Al", "Al", "Al", "Al", "Al", "Au", "Au", "Au", "Au", "Au", "Au", "Al", "Al", "Al", "Al", "Al", "Al", "Al", "Al", "Al", "Al", "Al", "Al", "Au", "Au", "Au", "Au", "Au", "Au", "Al", "Al", "Al", "Al", "Al", "Al", "Al", "Al", "Al", "Al", "Al", "Al", "Au", "Au", "Au", "Au", "Au", "Au", "Al", "Al", "Al", "Al", "Al", "Al"], "positions_A": [[4.165, 22.09, 21.325], [6.243, 24.872, 23.966], [4.168, 22.866, 23.814], [6.247, 25.124, 21.181], [4.163, 27.191, 21.173], [6.249, 28.947, 24.612], [4.169, 27.122, 24.376], [6.248, 29.371, 21.873], [4.163, 31.214, 21.399], [6.246, 33.542, 24.306], [4.167, 31.71, 24.12], [6.242, 34.015, 21.436], [4.156, 35.931, 21.283], [6.247, 37.863, 24.625], [4.168, 36.062, 24.124], [6.25, 38.279, 21.958], [4.168, 40.078, 21.403], [6.25, 42.523, 24.335], [4.171, 40.698, 24.118], [6.25, 42.773, 21.563], [2.084, 18.733, 18.863], [0.003, 14.933, 18.747], [2.086, 11.181, 18.852], [0.002, 7.476, 18.698], [2.084, 3.61, 18.798], [0.003, -0.055, 18.626], [2.085, 16.244, 18.15], [0.005, 12.457, 18.064], [2.085, 8.731, 18.061], [0.003, 4.956, 18.212], [2.086, 1.19, 17.985], [0.004, 19.955, 18.061], [0.001, 17.498, 17.218], [2.085, 13.756, 17.222], [0.003, 10.01, 17.217], [2.083, 6.214, 17.227], [0.003, 2.518, 17.213], [2.084, 21.196, 17.202], [0.0, 20.001, 15.458], [2.082, 16.251, 15.458], [0.0, 12.501, 15.458], [2.082, 8.75, 15.458], [0.0, 5.0, 15.458], [2.082, 1.25, 15.458], [0.0, 17.501, 14.609], [2.082, 13.751, 14.609], [0.0, 10.001, 14.609], [2.082, 6.25, 14.609], [0.0, 2.5, 14.609], [2.082, 21.251, 14.609], [2.082, 18.751, 13.714], [0.0, 15.001, 13.714], [2.082, 11.251, 13.714], [0.0, 7.5, 13.714], [2.082, 3.75, 13.714], [0.0, 0.0, 13.714], [2.082, 21.251, 12.004], [4.163, 17.501, 12.004], [2.082, 13.751, 12.004], [4.163, 10.001, 12.004], [2.082, 6.25, 12.004], [4.163, 2.5, 12.004], [2.082, 18.751, 11.116], [0.0, 15.001, 11.116], [2.082, 11.251, 11.116], [0.0, 7.5, 11.116], [2.082, 3.75, 11.116], [0.0, 0.0, 11.116], [0.0, 20.001, 10.229], [2.082, 16.251, 10.229], [0.0, 12.501, 10.229], [2.082, 8.75, 10.229], [0.0, 5.0, 10.229], [2.082, 1.25, 10.229], [0.0, 0.0, 8.524], [2.082, 18.751, 8.524], [0.0, 15.001, 8.524], [2.082, 11.251, 8.524], [0.0, 7.5, 8.524], [2.082, 3.75, 8.524], [0.0, 20.001, 7.594], [2.082, 16.251, 7.594], [0.0, 12.501, 7.594], [2.082, 8.75, 7.594], [0.0, 5.0, 7.594], [2.082, 1.25, 7.594], [2.082, 21.251, 7.0], [4.163, 17.501, 7.0], [2.082, 13.751, 7.0], [4.163, 10.001, 7.0], [2.082, 6.25, 7.0], [4.163, 2.5, 7.0]]}, "structure_after_dft": {"cell_A": [[4.163, 0.0, 0.0], [0.0, 22.501, 0.0], [0.0, 0.0, 31.625]], "symbols": ["Sn", "Sn", "Se", "Se", "Sn", "Sn", "Se", "Se", "Sn", "Sn", "Se", "Se", "Sn", "Sn", "Se", "Se", "Sn", "Sn", "Se", "Se", "Al", "Al", "Al", "Al", "Al", "Al", "Au", "Au", "Au", "Au", "Au", "Au", "Al", "Al", "Al", "Al", "Al", "Al", "Al", "Al", "Al", "Al", "Al", "Al", "Au", "Au", "Au", "Au", "Au", "Au", "Al", "Al", "Al", "Al", "Al", "Al", "Al", "Al", "Al", "Al", "Al", "Al", "Au", "Au", "Au", "Au", "Au", "Au", "Al", "Al", "Al", "Al", "Al", "Al", "Al", "Al", "Al", "Al", "Al", "Al", "Au", "Au", "Au", "Au", "Au", "Au", "Al", "Al", "Al", "Al", "Al", "Al"], "positions_A": [[4.165, 22.117, 21.334], [6.245, 24.878, 23.989], [4.164, 22.93, 23.822], [6.246, 25.215, 21.195], [4.164, 27.238, 21.214], [6.246, 29.042, 24.46], [4.165, 27.197, 24.268], [6.247, 29.458, 21.737], [4.165, 31.358, 21.312], [6.247, 33.54, 24.244], [4.166, 31.716, 24.067], [6.246, 33.997, 21.377], [4.165, 35.961, 21.338], [6.247, 37.879, 24.602], [4.165, 36.055, 24.19], [6.247, 38.237, 21.935], [4.166, 40.036, 21.241], [6.247, 42.453, 24.284], [4.165, 40.65, 23.986], [6.246, 42.817, 21.561], [2.081, 18.712, 18.864], [-0.0, 14.915, 18.757], [2.082, 11.186, 18.838], [0.0, 7.463, 18.67], [2.081, 3.596, 18.8], [-0.0, -0.061, 18.623], [2.081, 16.22, 18.069], [0.0, 12.447, 18.011], [2.082, 8.726, 18.005], [-0.0, 4.946, 18.128], [2.081, 1.181, 17.94], [-0.001, 19.93, 18.01], [-0.0, 17.493, 17.226], [2.082, 13.732, 17.227], [0.0, 10.009, 17.233], [2.082, 6.211, 17.238], [-0.0, 2.504, 17.222], [2.081, 21.182, 17.232], [0.0, 20.001, 15.436], [2.082, 16.251, 15.436], [0.0, 12.501, 15.436], [2.082, 8.75, 15.436], [0.0, 5.0, 15.436], [2.082, 1.25, 15.436], [0.0, 17.501, 14.604], [2.082, 13.751, 14.604], [0.0, 10.001, 14.604], [2.082, 6.25, 14.604], [0.0, 2.5, 14.604], [2.082, 21.251, 14.604], [2.082, 18.751, 13.759], [0.0, 15.001, 13.759], [2.082, 11.251, 13.759], [0.0, 7.5, 13.759], [2.082, 3.75, 13.759], [0.0, 0.0, 13.759], [2.082, 21.251, 11.997], [4.163, 17.501, 11.997], [2.082, 13.751, 11.997], [4.163, 10.001, 11.997], [2.082, 6.25, 11.997], [4.163, 2.5, 11.997], [2.082, 18.751, 11.167], [0.0, 15.001, 11.167], [2.082, 11.251, 11.167], [0.0, 7.5, 11.167], [2.082, 3.75, 11.167], [0.0, 0.0, 11.167], [0.0, 20.001, 10.284], [2.082, 16.251, 10.284], [0.0, 12.501, 10.284], [2.082, 8.75, 10.284], [0.0, 5.0, 10.284], [2.082, 1.25, 10.284], [0.0, 0.0, 8.538], [2.082, 18.751, 8.538], [0.0, 15.001, 8.538], [2.082, 11.251, 8.538], [0.0, 7.5, 8.538], [2.082, 3.75, 8.538], [0.0, 20.001, 7.698], [2.082, 16.251, 7.698], [0.0, 12.501, 7.698], [2.082, 8.75, 7.698], [0.0, 5.0, 7.698], [2.082, 1.25, 7.698], [2.082, 21.251, 6.999], [4.163, 17.501, 6.999], [2.082, 13.751, 6.999], [4.163, 10.001, 6.999], [2.082, 6.25, 6.999], [4.163, 2.5, 6.999]]}}], "notes_on_the_results": {"notes": ["in the first cell, the atoms of the sheet's lowest plane lie from 1.69 to 2.55 Å over the contact's top plane, and the barriers are means over places that differ by up to 0.33 eV", "a bond in the sheet has changed by over 10%, so the barriers only say where the free sheet's edges would lie"]}, "run_times": ["starting structure from the learned potential PET-MAD, 2 runs (74 to 92 atoms): 61 to 80 s each on 16 vCPUs (AMD EPYC).", "r²SCAN+rVV10 relaxation in our DFT code, 2 runs (74 to 92 atoms): 1,634 to 3,442 s each on 16 vCPUs (AMD EPYC, Intel Xeon).", "r²SCAN+rVV10 single point in our DFT code, 2 runs (74 to 92 atoms): 81 to 151 s each on 60 vCPUs (AMD EPYC).", "r²SCAN+rVV10 single points on the whole and its two parts in our DFT code, 2 runs (74 to 92 atoms): 300 to 646 s each on 16 vCPUs (AMD EPYC)."]}